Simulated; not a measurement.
{"formula": "InN", "space_group": "P6_3mc", "property": "the elastic constants, and the bulk, shear and Young's moduli", "method": {"name": "small strains, starting from the crystal as relaxed in r²SCAN+rVV10", "program": "our DFT code", "run_in": "r²SCAN+rVV10", "as_run": ["Our DFT code strained the relaxed crystal, in r²SCAN+rVV10."], "in_general": "The cell is strained slightly along each independent direction, its atoms are relaxed, and the elastic constants are read from the stresses, in the ground state's own method and magnetic order. The moduli are Hill's means for a dense polycrystal at 0 K. They say how a perfect crystal gives at first, and nothing of when it yields or breaks. Our DFT code, VASP or ABINIT gives the forces and stresses, and our own scripts fit the constants to them. Outside our DFT code they also relax the atoms, and they correct VASP's stress for its cutoff."}, "notes": ["Our DFT code strained the relaxed crystal, in r²SCAN+rVV10."], "structure": {"cell": {"a": 3.538, "c": 5.706}, "sites": [["In", "2b", "1/3", "2/3", 0], ["N", "2b", "1/3", "2/3", 0.3794]], "relaxed_in": "r²SCAN+rVV10", "starting_structure": "a measured one from the Crystallography Open Database"}, "values": {"bulk_modulus_in_GPa": 144, "shear_modulus_in_GPa": 56, "Young's_modulus_in_GPa": 148}, "notes_on_the_results": {"notes": ["Elastic constants in GPa (atoms relaxed under strains of about 2%, x along a and y in the plane of a and b): C₁₁ = 226, C₁₂ = 115, C₁₃ = 96.0, C₃₃ = 229, C₄₄ = 49.8.", "A polycrystal, by Hill's mean: bulk modulus 144 GPa, shear modulus 55.6 GPa, Young's modulus 148 GPa, Poisson's ratio 0.33."]}, "run_times": {"this_calculation": ["Our DFT code, r²SCAN+rVV10 relaxation in a fixed cell for the elastic constants, 4 runs (4 atoms, 5,733 k-points): from 39 s (3 steps) to 84 s (5 steps) on 16 vCPUs (Intel Xeon), summing to 4.0 min."]}}